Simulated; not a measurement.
{"formula": "InAl7N8", "space_group": "Cm", "property": "point defect", "of": {"defect": "N on Al's site", "site": ["Al", "4b", 0.3372, 0.2498, 0.1753]}, "method": {"name": "r²SCAN supercell at one k-point, searched from several starting structures in PBEsol, relaxed in VASP, given its energies by single points in our DFT code, corrected for its size, and set against HSE06's band edges, with VASP's changes of energy in a larger supercell of 128 atoms", "program": "VASP 6.6.1 for the supercells' structures, with our DFT code for their energies, our DFT code for the band edges and the permittivity, and pydefect 0.10.1 for the correction", "known_error": "This sort of defect wasn't checked systematically, but donors' levels deeper than 0.1 eV were 0.4 eV from measured ones on average, and anion vacancies' 0.6 eV; formation energies were 0.5 eV off for Schottky and Frenkel pairs, nearly all in halides, and a like calculation of neutral oxygen vacancies was 0.8 eV off; those tests had no larger supercell. All those tests but the oxygen vacancies' had VASP's energies for the supercells, and not our DFT code's. The cells weren't relaxed again in our DFT code, which would usually change the energies only slightly. A capture's relaxation and emission peak are more sensitive to that."}, "notes": ["Only the nearest neighbours are listed, so longer bonds may be left out. An element's sites are numbered in the order in which the structure lists them. HSE06 often makes so wide a gap too narrow, by a few tenths of an eV or, in the widest, by over 2 eV, so levels may lie further from one edge or both than is given, and one just inside the true gap may be missed. The edges' error also passes into the formation energies of charged states, and of those with a shallow or localised carrier.", "The remaining notes are on the crystal's structure and ground state.", "The gap in r²SCAN is typically 20 to 30% too narrow, by our tests."], "caution": "Some of these results are doubtful; see the notes after them.", "values": {"host_band_gap_eV": 4.53, "stable_charges": null, "transition_levels": [{"charges": "+2/+1", "above_valence_band_eV": 1.02, "below_conduction_band_eV": 3.51}, {"charges": "+1/0", "above_valence_band_eV": 1.64, "below_conduction_band_eV": 2.89}, {"charges": "0/-1", "above_valence_band_eV": 2.64, "below_conduction_band_eV": 1.89}, {"charges": "-1/-2", "above_valence_band_eV": null, "below_conduction_band_eV": null}], "formation_energy_with_fermi_level_at_valence_band_top_eV": {"+2": 3.81, "+1": 4.83, "0": 6.48, "-1": 9.12, "-2": 13.13}, "formation_energy_with_fermi_level_in_mid_gap_eV": 6.48, "growth_for_these_energies": {"chemical_potentials_from_elements_at_0_K_eV": {"N": -0.2, "Al": -3.06}, "in_equilibrium_with": ["the phases into which the crystal would decompose, in its place", "elemental In", "solid AlN from the Materials Project"]}, "unpaired_electrons": {"+2": 0, "+1": 1, "0": 0, "-1": 1, "-2": 0}, "capture_of_a_carrier": {"charge_before": -1, "captures": "hole", "zero_phonon_line_eV": 2.64, "relaxation_energy_eV": 0.89, "mean_phonon_energy_meV": 68, "huang_rhys_factor": 13.1, "classical_barrier_to_nonradiative_capture_eV": 0.86, "emission_peak_if_radiative_eV": 1.75, "emission_width_at_300_K_eV": 0.62}}, "structure": {"cell": {"a": 10.17, "b": 6.314, "c": 7.463, "beta": 132.77}, "sites": [["In", "2a", 0, 0, 0], ["Al", "2a", 0.0872, 0, 0.6678], ["Al", "2a", 0.5007, 0, 0.0077], ["Al", "2a", 0.5767, 0, 0.6676], ["Al", "4b", 0.2497, 0.2528, 0.5039], ["Al", "4b", 0.3372, 0.2498, 0.1753], ["N", "2a", 0.2086, 0, 0.0022], ["N", "2a", 0.277, 0, 0.6696], ["N", "2a", 0.6919, 0, 0.0059], ["N", "2a", 0.7505, 0, 0.6437], ["N", "4b", 0.0273, 0.2674, 0.1858], ["N", "4b", 0.4389, 0.2528, 0.5055]], "relaxed_in": "r²SCAN", "starting_structure": "an ordered model of a disordered alloy, made by putting other elements into a structure from the Materials Project or the Crystallography Open Database and relaxing it with the learned potential PET-OMat"}, "ground_state": {"method": "r²SCAN", "program": "our DFT code", "energy_above_hull_meV_per_atom": 46, "magnetic_order": "none"}, "notes_on_the_results": {"notes": ["Charges from +2 to −2 were calculated, in a supercell of 64 atoms whose images lie 9.8 Å apart. There, at one mean-value k-point, away from Γ, VASP relaxed 95 defect structures with PBEsol, and then, with r²SCAN, the best at each charge that the defect held. A relaxation stops, often at its first step in the second functional, once it is predicted to gain under 4 meV more in the first or 8 meV in the second, and that gain is counted. One that runs out of steps may have up to 50 meV left. The size correction (after Kumagai and Oba) uses a static permittivity of 8.2 to 9.5 by axis. Each of three sites of Al had its own search through the charges. The numbers here are for the site Al5, on which the defect costs least in r²SCAN, to within 0.05 eV, at a charge of 0. Of the five sites that Al has, only three were calculated.", "Aligned by the mean electrostatic potential, HSE06's valence-band top lies 0.64 eV below r²SCAN's, and its conduction-band bottom 0.08 eV above r²SCAN's, whose gap is 3.81 eV with the supercell's settings. Unless it is said below, a deep level stays put while those edges move, so its depth changes by that edge's shift.", "The formation energies and levels are from single points in our DFT code with r²SCAN, at the same k-point, on the structures that VASP relaxed: the perfect cell's and the defect's at charges of +2, +1, 0, −1 and −2. The elements' energies are our DFT code's too, as the chemical potentials are. The structures, the spins, the orbitals that decide which states count, the changes in the larger supercell and the relaxation that follows a capture are VASP's. So are r²SCAN's own gap and band edges above. Any other structure's energy is VASP's, plus the two codes' difference at the nearest of those charges.", "With r²SCAN, VASP also relaxed the states that are stable or nearly so in a larger supercell, of 128 atoms whose images lie 12.0 Å apart, and corrected them likewise. That changed their energies by −0.51 eV at +2, +0.06 eV at +1, +0.11 eV at 0, +0.14 eV at −1 and +0.22 eV at −2. The results include those changes, while the structures, the relaxation that follows a capture and any other state's energy are the first cell's. A still larger cell might move (+2/+1) and the formation energy by up to as much again, either way.", "At a charge of +2, it has 4 N at 1.48 to 1.76 Å, where Al had 4 N at 1.88 to 1.93 Å. At a charge of +1, with one unpaired electron and 57% of the atoms' spin on one N, it has 3 N at 1.42 to 1.50 Å, where Al had 4 N at 1.88 to 1.93 Å, and lies 0.5 Å off the site. At a charge of 0, it has 2 N at 1.39 to 1.44 Å, where Al had 4 N at 1.88 to 1.93 Å, and lies 0.5 Å off the site. At a charge of −1, with one unpaired electron and 68% of the atoms' spin on one N, it has 2 N at 1.44 Å, where Al had 4 N at 1.88 to 1.93 Å, and lies 1.1 Å off the site. At a charge of −2, it has 2 N at 1.49 to 1.53 Å, where Al had 4 N at 1.88 to 1.93 Å, and lies 1.0 Å off the site.", "By these energies the crystal can't form from N₂ at 1000 K and 1 bar (−1.03 eV for N), so, of the growths that its competing phases allow, the one that needs the least of that gas is taken, whether or not it is the best. These energies put the crystal 46 meV per atom above its competing phases of other formulas, so it is taken as level with them, which narrows the chemical potentials' range or fixes them.", "At a charge of −1 the defect can capture a hole from the valence-band top, which frees 2.64 eV. The atoms then move, by 3.0 amu^½ Å in mass-weighted distance, and give 0.89 eV to phonons, so the emission peaks at 1.75 eV. Of that relaxation, 0.22 eV is the correction for the cell's size, mostly for the ions' polarisation beyond it. The motion and its forces are only those within the cell. By the forces that set off that motion, the phonons' mean energy is 68 meV, and so the Huang–Rhys factor is 13. That makes the band 0.58 eV wide at half its height in the cold, and 0.62 eV at 300 K. The two states' parabolas cross 0.86 eV up, which is the classical barrier to capture without light. Any error in HSE06's gap passes into these energies. Stiff modes rule the phonons' mean energy, so the Huang–Rhys factor is a lower bound. In our tests in GaN, this method's emission peaks were 0.15 to 0.9 eV too low.", "The levels on the other sites are only for information, and are from r²SCAN's energies in the first supercell, counted from HSE06's valence-band top. On Al4 it costs 0.09 eV more in mid-gap. On Al1 it costs 0.62 eV more in mid-gap.", "A separate search, for the crystal's doping limits, found this defect lower in the first supercell, with a formation energy at the valence-band top of 3.09 eV at a charge of +3, 3.61 eV at +2, 4.61 eV at +1, 15.94 eV at −3 and 20.89 eV at −4 (for a charged state, that is VASP's energy plus the two codes' difference in this study), though perhaps on another site. So a stable charge or a level may be missing or wrong here.", "At some charges this defect may have a lower structure than the one that is described here, on this site or another. So the values that this is likeliest to change aren't given, and the others are for the structures that were found."]}, "run_times": {"this_property": ["Our DFT code, r²SCAN single point, 7 runs: from 10 s (16 atoms, 63 k-points) to 37 s (64 atoms, 1 k-point, spin-polarised, charged cell) on 4 vCPUs, summing to 2.9 min.", "Our DFT code, HSE06 single point (16 atoms, 32 k-points): 27 s on 16 vCPUs (AMD EPYC).", "Our DFT code, r²SCAN single point with band energies (16 atoms, 108 k-points, bands at 4 k-points): 10 s on 4 vCPUs (AMD EPYC).", "Our DFT code, r²SCAN DFPT Γ-point phonons, permittivity and Born charges with their ground state (16 atoms, 63 k-points, 63-point k-mesh for the density and further k-points of its own for the field's response): 34 s on 16 vCPUs (Intel Xeon).", "pydefect, finite-size charge corrections, 91 runs: 2 to 3 s each on 4 vCPUs, summing to 3.9 min.", "Its runs, timed or not, include those on the perfect crystal, and any on an element, but not those behind its hull of competing phases."]}}